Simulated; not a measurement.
{"formula": "Zr2CoAl3", "space_group": "P6_3/mmc", "property": "plasma frequency and Fermi velocity", "method": {"name": "r²SCAN", "program": "The DFT code and BoltzTraP2 26.3.1", "known_error": "In our tests on 28 metals, its plasma frequencies missed the measured ones by 13% in the median and were mostly too high, most of all in the magnets Fe and FeSn, at 1.7 and 2.6 times the measured."}, "notes": ["BoltzTraP2 interpolated the bands from 105 irreducible k-points. The sums over the Fermi surface are at 300 K, without spin–orbit coupling. The plasma frequency is Drude's, unscreened. All electrons are taken to have one mean free path λ, which isn't calculated. Correlations that make electrons heavier are left out.", "These are the figures of the magnetic order that is given, and can change much with that order.", "The remaining notes are on the crystal's structure and ground state.", "r²SCAN puts the magnetic metals Cr, Fe and Co too low in energy beside many of their compounds, so one that has been made can seem unstable, most of all where that element is among its competing phases.", "r²SCAN can give a metal moments that are too large, or that the real one lacks, and can choose the wrong order."], "caution": "The crystal's structure or ground state is in some doubt; see the notes after the results.", "values": {"plasma_frequency_eV": 2.77, "rms_fermi_velocity_1e5_m_per_s": 3.54, "resistivity_times_mean_free_path_1e-16_ohm_m2": 24.0, "lowest_plasma_frequency_eV": 2.56, "highest_plasma_frequency_eV": 3.14, "resistivity_times_mean_free_path_along_best_axis_1e-16_ohm_m2": 20.8, "resistivity_times_mean_free_path_along_worst_axis_1e-16_ohm_m2": 26.0, "spin_polarisation_of_current_percent": 17}, "structure": {"cell": {"a": 5.264, "c": 8.305}, "sites": [["Zr", "4f", "1/3", "2/3", 0.0623], ["Co", "2a", 0, 0, 0], ["Al", "6h", 0.834, 0.668, 0.25]], "relaxed_in": "r²SCAN", "starting_structure": "a calculated one from the Alexandria database"}, "ground_state": {"method": "r²SCAN", "program": "dft", "energy_above_hull_meV_per_atom": 3, "magnetic_order": "ferromagnetic"}, "notes_on_the_results": {"notes": ["The plasma frequency is 2.56 eV in the ab plane and 3.14 along c, with a root mean square of 2.77.", "The resistivity times λ is 26.0 × 10⁻¹⁶ Ω m² in the ab plane and 20.8 along c, with a harmonic mean of 24.0.", "The mean plasma frequency is 2.12 eV for the majority spin and 1.78 eV for the minority spin, which add in squares. In these sums the two spins have 0.18 and 0.21 states per eV and atom, with root-mean-square velocities of 4.03 and 3.07 × 10⁵ m/s. With one relaxation time, the current's spin polarisation is 17%, in favour of the majority spin.", "The remaining notes are on the crystal's structure and ground state.", "Learned potentials relaxed some other structures of this formula and put them higher, and DFT didn't calculate them, so one may still be lower."]}, "run_times": {"this_property": ["r²SCAN single point with band energies, 3 runs (12 atoms, 600 k-points, spin-polarised): from 21 s (bands at 48 k-points) to 35 s (bands at 320 k-points) on 16 vCPUs (AMD EPYC), summing to 77 s.", "BoltzTraP2, band interpolation and Boltzmann transport, 2 runs (12 atoms, 14 bands): 4 s (48 irreducible k-points) and 4 s (105 irreducible k-points) on 4 vCPUs (AMD EPYC).", "Together these used 21 vCPU-minutes."]}}